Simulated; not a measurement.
{"formula": "YMnGaO5", "space_group": "Pbam", "property": "lattice thermal conductivity", "of": {"temperature_K": 300}, "method": {"name": "the phonons' Boltzmann equation with three-phonon, four-phonon and isotope scattering but none by spins, and wave-like tunnelling between branches, on forces from r²SCAN+U", "program": "The DFT code, phono3py 4.13 and FourPhonon 1.3, with our own scripts for the force constants", "known_error": "In our test of r²SCAN near 300 K on 44 crystals that are bonded in three dimensions, it lay typically 13% above single crystals' measured values and 50% above polycrystals', and one in ten was off by a factor of 2. None of those was a metal or a magnet, or held hydrogen."}, "notes": ["The conductivity is a mean over directions, for the perfect lattice as it is at 0 K, whether or not that survives to this temperature.", "The force constants were fitted to the forces in 46 randomly displaced supercells, with Born charges found by perturbation theory with PBEsol+U, on the crystal as relaxed in that, with a U of 3.9 eV on Mn.", "The forces are those of the ferromagnetic state that was calculated, at 0 K. Heat that the spins carry is left out, and so is their scattering of phonons. That scattering would lower the lattice's part, above all where the spins are disordered. In our test at 300 K, MnF₂, MnO and MnTe, and NiO and Fe₂O₃ with a U, came out at 0.7 to 1.4 times their measured conductivities, but Cr₂O₃ at 3.4 times.", "The strongest bonds set the cubic forces' share, which says little of a loosely held atom.", "The carriers' medians are weighted by the heat that each mode carries, and that of the free path needn't be the product of the other two. These medians follow whichever modes still carry the heat, so more scattering can raise them.", "Branches are counted from the lowest at each wavevector.", "The phonons' mesh has 175 wavevectors, and a listed mode's share of the heat is that of all its equivalent wavevectors together. The modes nearest Γ also stand for the longer waves that the mesh misses, so their shares, and those of the lowest frequencies, depend on the mesh.", "Tunnelling between branches is in the conductivity, and is left out of the shares of the heat and of the medians.", "The crystal is taken as perfectly ordered, and any mixing of its elements on one kind of site, as in a solid solution, would usually lower the conductivity, and greatly if their masses differ widely.", "An element's sites are numbered in the order in which the structure lists them.", "The heat capacity and the diffusivity too are the vibrations' alone.", "Wavevectors q are in the reciprocal axes of the conventional cell.", "The remaining notes are on the crystal's structure and ground state.", "In our tests on oxides, the gap in r²SCAN with a U missed measured ones by 0.5 eV on average, and was about as often too wide as too narrow.", "r²SCAN+U can choose the wrong magnetic order, or give one to a crystal that really has none."], "caution": "The crystal's structure or ground state is in some doubt; see the notes after the results.", "structure": {"cell": {"a": 7.269, "b": 8.466, "c": 5.672}, "sites": [["Y", "4g", 0.1339, 0.3311, 0], ["Mn", "4e", 0, 0, 0.2516], ["Ga", "4h", 0.1081, 0.646, 0.5], ["O", "4f", 0, 0.5, 0.2719], ["O", "4g", 0.1604, 0.057, 0], ["O", "4h", 0.1508, 0.0697, 0.5], ["O", "8i", 0.106, 0.7948, 0.2438]], "relaxed_in": "r²SCAN+U (U = 1.7 eV on Mn)", "starting_structure": "a calculated one from the Materials Project"}, "values": {"conductivity_W_per_m_K": 11, "conductivity_by_axis_W_per_m_K": {"a": 8.6, "b": 11, "c": 14}, "isotopically_pure_conductivity_W_per_m_K": 11, "conductivity_in_100_nm_grains_W_per_m_K": 6.4, "conductivity_by_axis_within_one_100_nm_grain_W_per_m_K": {"a": 4.6, "b": 6.3, "c": 8.2}, "frequency_below_which_heat_is_carried_in_100_nm_grains_cm-1": {"50%": 99, "90%": 268}, "percent_of_heat_by_the_lowest_three_branches_in_100_nm_grains": 60, "lattice_thermal_diffusivity_mm2_per_s": 4.0, "isochoric_heat_capacity_MJ_per_m3_K": 2.79, "heat_carriers": {"median_free_path_nm": 79, "median_speed_km_per_s": 3.8, "median_lifetime_ps": 15, "percent_of_heat_capacity_that_carries_half_the_heat": 0.51}, "frequency_below_which_heat_is_carried_cm-1": {"50%": 77, "90%": 186}, "percent_of_heat_by_frequency_cm-1": {"0 to 50": 22, "50 to 100": 47, "100 to 150": 17, "150 to 200": 5, "200 to 250": 3, "250 to 300": 2, "over 300": 4}, "percent_of_heat_by_branch": {"1": 22, "2": 28, "3": 26, "4": 3, "5": 2, "6": 2, "7 to 96": 18}, "modes_that_carry_the_most_heat": [{"branch": 3, "at": "q = (0, 0, 1/7)", "equivalent_wavevectors": 2, "frequency_cm-1": 68, "speed_km_per_s": 7.9, "lifetime_ps": 36, "percent_of_heat": 5.1}, {"branch": 3, "at": "q = (0, 1/5, 0)", "equivalent_wavevectors": 2, "frequency_cm-1": 64, "speed_km_per_s": 7.8, "lifetime_ps": 32, "percent_of_heat": 4.2}, {"branch": 3, "at": "q = (1/5, 1/5, 0)", "equivalent_wavevectors": 4, "frequency_cm-1": 87, "speed_km_per_s": 6.8, "lifetime_ps": 19, "percent_of_heat": 3.5}, {"branch": 2, "at": "q = (0, 1/5, 1/7)", "equivalent_wavevectors": 4, "frequency_cm-1": 55, "speed_km_per_s": 4.6, "lifetime_ps": 40, "percent_of_heat": 3.3}, {"branch": 3, "at": "q = (1/5, 0, 0)", "equivalent_wavevectors": 2, "frequency_cm-1": 60, "speed_km_per_s": 6.4, "lifetime_ps": 31, "percent_of_heat": 3.3}, {"branch": 2, "at": "q = (1/5, 1/5, 1/7)", "equivalent_wavevectors": 8, "frequency_cm-1": 65, "speed_km_per_s": 4.2, "lifetime_ps": 24, "percent_of_heat": 3.1}, {"branch": 2, "at": "q = (1/5, 0, 1/7)", "equivalent_wavevectors": 4, "frequency_cm-1": 48, "speed_km_per_s": 3.7, "lifetime_ps": 50, "percent_of_heat": 2.8}, {"branch": 2, "at": "q = (0, 1/5, 0)", "equivalent_wavevectors": 2, "frequency_cm-1": 32, "speed_km_per_s": 4.0, "lifetime_ps": 81, "percent_of_heat": 2.7}], "heat_capacity_weighted_anharmonic_linewidth_percent_of_frequency": 1.4, "cubic_forces_at_classical_thermal_displacements_percent_of_harmonic": 13, "four_phonon_percent_of_heat_carrying_phonons_scattering": 3, "tunnelling_percent_of_conductivity": 5}, "ground_state": {"method": "r²SCAN+U", "program": "dft", "energy_above_hull_meV_per_atom": 0, "magnetic_order": "ferromagnetic", "kind_of_order_is_decided_in_this_method": false}, "notes_on_the_results": {"notes": ["The conductivity would be 3% higher without four-phonon scattering, and unchanged in the relaxation-time approximation.", "Our own correction for the longest sound waves, which phono3py's mesh samples poorly, gives 19% of the conductivity.", "The grains' walls are taken to scatter every phonon. The conductivity in grains includes 0.53 W/(m K) of tunnelling, which was calculated again with the walls' scattering added to the modes' widths. The values by axis within one grain include tunnelling.", "Tunnelling isn't calculated again for the mean values without four-phonon scattering and with one isotope of each element, but is held at 0.53 W/(m K).", "By the fitted force constants, the lowest optical mode at Γ is 112 cm⁻¹, moving the atoms mostly along a, with 34% of its kinetic energy on O (13% on O3 and 11% on O1), 30% on Y, 22% on Mn and 13% on Ga; and the lowest mode of the waves that double the cell, at q = (0, 1/2, 0), is 73 cm⁻¹, moving the atoms mostly along c, with 32% of its kinetic energy on Y, 26% on O (10% on O4), 24% on Ga and 19% on Mn. A mode can be low because its atoms are heavy, so these shares needn't show which atom is held most loosely.", "A separate calculation of its harmonic spectrum, by frozen waves, found no imaginary mode at its own wavevectors.", "The remaining notes are on the crystal's structure and ground state.", "The magnetic order is undecided, since the lowest states are too close to rank with confidence.", "The gap depends on the order: in r²SCAN+U and on the same k-points, another state, with opposed spins and no net moment, has a gap that is 0.26 eV wider."]}, "run_times": {"this_property": ["Drawing of randomly displaced supercells: 3 s on 4 vCPUs (Intel Xeon).", "r²SCAN+U single point, 50 runs (spin-polarised): from 19 s (96 atoms, 4 k-points) to 2.4 min (160 atoms, 6 k-points) on 16 vCPUs, summing to 43 min.", "PBEsol+U single point (32 atoms, 24 k-points, spin-polarised): 24 s on 4 vCPUs (AMD EPYC).", "PBEsol+U single point (32 atoms, 120 k-points, spin-polarised): 19 s on 16 vCPUs (AMD EPYC).", "PBEsol+U relaxation (32 atoms, 24 k-points, spin-polarised, 6 steps): 18 s on 16 vCPUs (AMD EPYC).", "PBEsol+U single point with band energies, 2 runs (32 atoms, 120 k-points, spin-polarised): 26 s (bands at 22 k-points) and 35 s (bands at 53 k-points) on 16 vCPUs (AMD EPYC).", "PBEsol+U DFPT permittivity and Born charges with their ground state (32 atoms, 48 k-points, further k-points of its own for the field's response, spin-polarised): 2.4 min on 16 vCPUs (AMD EPYC).", "phono3py and FourPhonon, phonon Boltzmann transport with three-phonon scattering and randomly sampled four-phonon processes, after a fit of force constants to given forces (32 atoms, 175 three-phonon q-points): 6.6 min on 16 vCPUs (Intel Xeon).", "Together these used 14 vCPU-hours."]}}